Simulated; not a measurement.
{"step": "CH3CH* → CH3* + CH*", "face": "δ-Ni₂Si(100)", "about": "Part of a network of reactions for the thermal atomic layer deposition of Ni2Si on itself. The slab was cut from the crystal at rev-vdW-DF2's lattice (a = 5.016, b = 3.715, c = 7.040 Å), and is 6.9 Å thick, with its lowest 44% of atoms held and Ni outermost. In rev-vdW-DF2 it had the lowest surface energy, by only 1 to 3%, of 57 endings of 9 low-index faces that aren't polar, each in its smallest cell, at chemical potentials midway between those of the film's equilibria with its two neighbouring solids. In rev-vdW-DF2's tests of this slab with Cl, CO and an adatom, a finer k-mesh than the energies' moved an energy of adsorption by up to 0.007 eV (0.5%), a wider cell (where the site was the same) by 0.009 eV (0.7%), and more held layers by 0.07 eV (5.0%), where the percentages are of those energies' mean size. The film is taken to be this form of the crystal, though it may grow in another, or be amorphous.", "method": "Plane-wave PAW DFT in our DFT code. rev-vdW-DF2 made the structures and vibrations, from starts that learned potentials proposed, and r²SCAN+rVV10, optB88-vdW and RPBE are single points on those structures. optB88-vdW is close kin to rev-vdW-DF2, so their agreement shows little, and RPBE has no dispersion, so it binds large fragments too weakly. A star marks what is adsorbed. Each fragment is alone in its cell on a clean face, where a film that grows is crowded and rough. Energies are electronic, with no zero-point energy unless they say so. The slab is Ni48Si24, with its lowest 32 atoms held, in a cell of 1.05 nm² by 22.5 Å, with a dipole correction. Its k-mesh is 2×2 shifted for structures and 3×3 for energies, which are extrapolated from a Gaussian smearing of 0.2 eV. Each energy had a search for lower electronic states. rev-vdW-DF2's also tested for a magnet, and the other methods have spin only where it found one. Wavenumbers are with the slab held still, so by the reduced mass the stretch of a bond to one of its atoms is too low, by up to about half where that atom is much the lighter. Reactants and products are each at their lowest found, and apart, from runs that aren't among those timed here. Atoms count as bonded within 1.22 times the sum of their covalent radii plus 0.1 Å, and hollows of different stacking aren't told apart.", "search": "The learned potential PET-MAD began 18 scans and 40 guesses with the bonds half made, and refined the lowest, which it also tried at 24 other places. Another learned potential climbed from 32 copies of the lowest tops. DFT tried 4 of the lowest paths, and a lower one may exist. Moves between sites and conformers are taken to be faster than the step. One calculator jumped between all these structures, which is the likely cause of any warning on its trajectory's energy.", "known_errors": ["Against 15 barriers of small molecules on Ru, Rh, Ir and NiAl, derived from measurements (three are those of functionals that match molecular beams, one of them RPBE), the mean absolute error was 0.41 eV (46% of the mean size) in rev-vdW-DF2, 0.50 (55%) in r²SCAN+rVV10, 0.35 (39%) in optB88-vdW and 0.16 (18%) in RPBE. On average rev-vdW-DF2 put the 7 from the gas 0.56 eV (77%) too low, the 5 splittings on the surface 0.29 eV (31%) too low and the 3 recombinations 0.28 eV (22%) too high. In rev-vdW-DF2, 29 differences between them of over 0.2 eV (0.87 on average) were 58% off, and 86% had the right sign. So rev-vdW-DF2 missed our pass mark (0.2 eV and 25%, with differences under 50% off and 85% right in sign). RPBE met it. Trends between faces are barely tested. No measured case had a halogen, a precursor or a large ligand, or was on Mo or a silicide.", "A random 162 steps were searched again on PET-MAD alone, about three times as hard and from another seed. In rev-vdW-DF2 its top was over 0.1 eV lower (about 14% of a typical barrier) in 24, and that much higher in 11. Only 10 of the lower ones were converged saddles that lead to the products, and those were at most 0.5 eV lower.", "As a test of the program alone, VASP made r²SCAN+rVV10 single points on the same structures for 1099 steps of smaller fragments without spin. Its barriers differed from our DFT code's by a mean 0.004 eV (0.6% of their mean size), and by at most 0.03."], "outcome": "The top is a saddle that was converged on DFT's forces, with a negative curvature along its mode. DFT relaxations from its two sides gave the structures before and after it. Those could stop at 0.05 eV/Å, so either may be a shelf and no true minimum.", "top_above_the_reactants_eV": {"rev-vdW-DF2": 1.22, "r²SCAN+rVV10": 1.16, "optB88-vdW": 1.3, "RPBE": 1.32, "range": "0.16 eV, 13% of their mean size (0.14 eV without RPBE)"}, "reaction_energy_eV": {"rev-vdW-DF2": 0.3, "r²SCAN+rVV10": 0.15, "optB88-vdW": 0.38, "RPBE": 0.5, "range": "0.35 eV, 105% of their mean size (0.23 eV without RPBE)", "signs": "agree"}, "rates": {"about": "By transition-state theory, at kT/h over the highest in free energy of the top and the two sides, with no tunnelling, diffusion or count of equivalent paths. Where two fragments meet, a constant is per site, and is to be multiplied by both coverages. The adsorbate's atoms vibrate harmonically on a rigid slab, with imaginary modes and those under 50 cm⁻¹ raised to that, which understates the entropy of what is loosely bound.", "°C": [200, 300, 400], "forward": {"rev-vdW-DF2_zero_point_change_to_the_top_eV": -0.08, "rev-vdW-DF2_prefactor_over_the_top_at_300_°C_per_s": "9.0e+12", "log10_rate_constant_per_s": {"rev-vdW-DF2": [0.8, 2.9, 4.5], "r²SCAN+rVV10": [1.4, 3.5, 5.0], "optB88-vdW": [-0.2, 2.2, 3.8], "RPBE": [-0.3, 2.1, 3.7], "range": [1.7, 1.4, 1.3], "range_without_RPBE": [1.6, 1.3, 1.2]}}, "backward": {"rev-vdW-DF2_zero_point_change_to_the_top_eV": 0.0, "rev-vdW-DF2_prefactor_over_the_top_at_300_°C_per_s": "2.1e+13", "log10_rate_constant_per_s": {"rev-vdW-DF2": [3.5, 5.3, 6.5], "r²SCAN+rVV10": [2.6, 4.5, 5.9], "optB88-vdW": [3.4, 5.2, 6.5], "RPBE": [4.5, 6.1, 7.2], "range": [1.9, 1.6, 1.3], "range_without_RPBE": [0.9, 0.8, 0.6]}}}, "in_rev-vdW-DF2": {"apart": {"CH3CH*": "C to 1 Ni and 1 Si", "CH3*": "C to 1 Ni and 1 Si; H to 1 Ni", "CH*": "C to 3 Ni and 1 Si"}, "along_the_path": {"before": {"eV_against_the_top_on_the_structures_mesh": -1.15, "parting_C1–C3_Å": 1.49, "bonded": "C to 1 Ni and 1 Si; C to 1 Ni; H to 1 Ni"}, "top": {"eV_against_the_top_on_the_structures_mesh": 0.0, "parting_C1–C3_Å": 2.07, "bonded": "C to 2 Ni and 1 Si; C to 1 Ni"}, "after": {"eV_against_the_top_on_the_structures_mesh": -0.23, "parting_C1–C3_Å": 2.67, "bonded": "C to 2 Ni and 1 Si; C to 1 Ni"}}, "at_the_top": {"bonds_to_the_slab_Å": {"C1–Si(s)": [1.84], "C1–Ni(s)": [1.84, 2.19], "C3–Ni(s)": [2.03]}, "own_bonds_Å": {"C1–H2": 1.09, "C3–H4": 1.1, "C3–H5": 1.09, "C3–H6": 1.09}, "bader_charge_e": -0.96, "bader_charges_e": {"C1": -0.96, "H2": 0.07, "C3": -0.16, "H4": 0.04, "H5": 0.02, "H6": 0.03}, "work_function_eV": {"clean": 4.95, "with_it": 4.64}, "d_band_centre_of_the_bonded_atoms_when_clean_eV": -1.62, "largest_move_of_a_slab_atom_Å": 0.26, "wavenumbers_cm-1": "350i 93 143 188 391 518 581 710 739 804 994 1146 1378 1401 2912 3030 3073 3087", "structure_Å": "C1 0.00 0.00 0.66; H2 0.18 -0.77 1.42; C3 0.14 1.48 2.10; H4 0.26 2.58 2.12; H5 0.92 1.00 2.70; H6 -0.86 1.23 2.47; Ni(s) 1.02 -0.40 -1.23; Si(s) -1.29 -0.08 -0.65; Ni(s) 0.56 1.67 0.13"}}, "run_times": ["a search for a fragment's poses with the learned potential PET-MAD (78 atoms): 265 s on 16 vCPUs (Intel Xeon).", "a search for a step's saddles with the learned potential PET-MAD (78 atoms): 549 s on 16 vCPUs (AMD EPYC).", "rev-vdW-DF2 search for a saddle and its ends in our DFT code, with the learned potential PET-MAD choosing the steps, 2 runs (78 atoms): 813 to 931 s each on 16 vCPUs (AMD EPYC, Intel Xeon).", "rev-vdW-DF2 relaxation of a slab in our DFT code (72 atoms): 23 s on 16 vCPUs (AMD EPYC).", "rev-vdW-DF2 single point on a slab in our DFT code, with a search for lower electronic states, 3 runs (72 to 78 atoms): 21 to 639 s each on 16 vCPUs (AMD EPYC, Intel Xeon).", "r²SCAN+rVV10 single point on a slab in our DFT code, with a search for lower electronic states, 2 runs (72 to 78 atoms): 89 to 184 s each on 16 vCPUs (AMD EPYC, Intel Xeon).", "optB88-vdW single point on a slab in our DFT code, with a search for lower electronic states, 2 runs (72 to 78 atoms): 32 to 104 s each on 16 vCPUs (AMD EPYC, Intel Xeon).", "RPBE single point on a slab in our DFT code, with a search for lower electronic states, 2 runs (72 to 78 atoms): 26 to 31 s each on 16 vCPUs (AMD EPYC).", "searches for saddles and their ends with a learned potential, and not DFT (78 atoms): 18 s on one shared H100.", "rev-vdW-DF2 force constants of an adsorbate by finite differences in our DFT code (78 atoms): 895 s on 16 vCPUs (Intel Xeon)."]}